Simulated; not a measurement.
{"formula": "Ba2YbCu3O7", "space_group": "Pmmm", "property": "magnetic ground state among collinear orders", "method": {"name": "r²SCAN", "program": "dft", "known_error": "On compounds of Ce, Yb and the actinides in our tests, it told rightly whether a magnet has a net moment or is an antiferromagnet in 29 of 41, and gave moments to 30 of 43 that have no magnetic order."}, "notes": ["The moments are spins alone, and a site's is that within a sphere whose radius is about 0.4 of its atom's shortest bond.", "A label such as Cu2 counts that element's sites, in the structure's order.", "The values with spin–orbit coupling rest on a further run, with no atom moved and the spins started along c. All the others leave it out.", "r²SCAN binds trivalent Yb too weakly, by about 0.6 eV for each Yb atom beyond its usual error, and divalent YbCl₂ by 0.4, in our tests against measurement. It also puts Yb's filled 4f levels too high, which narrows the gap of a compound of divalent Yb or closes it. r²SCAN binds monovalent Cu in oxides too weakly against divalent Cu and the metal, by about 0.1 eV for each Cu atom in our test against measurement. So it makes Cu₂O unstable against CuO and Cu, though the real one is stable.", "r²SCAN can give a metal moments that are too large, or that the real one lacks, and can choose the wrong order."], "caution": "Some of these results are doubtful; see the notes after them.", "values": {"magnetic_order": "antiferromagnetic", "kind_of_order_is_decided_in_this_method": true, "net_moment_μB_per_formula_unit": 0.0, "site_moments_μB": {"Yb": [0.88, -0.88], "Cu2": [0.41, -0.41]}, "with_spin_orbit": {"sizes_of_spin_moments_μB": {"Yb": 0.81, "Cu": {"from": 0.0, "to": 0.42}}}, "without_it_on_the_same_k_points": {"sizes_of_spin_moments_μB": {"Yb": 0.88, "Cu": {"from": 0.0, "to": 0.42}}}, "list_of_orders": [{"order": "the ground state's order (spins opposed in all of the Cu2–Cu2 pairs at 3.31 Å, all at 3.80 Å, all at 3.86 Å, all at 8.30 Å, all of the Yb–Yb pairs at 3.80 Å and all at 3.86 Å)", "energy_meV_per_magnetic_atom": -43}, {"order": "spins opposed in all of the Cu2–Cu2 pairs at 3.31 Å, all at 3.80 Å, all at 3.86 Å, none at 8.30 Å, all of the Yb–Yb pairs at 3.80 Å and all at 3.86 Å", "energy_meV_per_magnetic_atom": -43}, {"order": "spins opposed in none of the Cu2–Cu2 pairs at 3.31 Å, all at 3.80 Å, all at 3.86 Å, all at 8.30 Å, all of the Yb–Yb pairs at 3.80 Å and all at 3.86 Å", "energy_meV_per_magnetic_atom": -41}, {"order": "parallel spins (no moment on Cu)", "energy_meV_per_magnetic_atom": 0}]}, "structure": {"cell": {"a": 3.801, "b": 3.858, "c": 11.616}, "sites": [["Ba", "2q", 0, 0, 0.3173], ["Yb", "1a", 0, 0, 0], ["Cu", "1h", 0.5, 0.5, 0.5], ["Cu", "2t", 0.5, 0.5, 0.1427], ["O", "1d", 0.5, 0, 0.5], ["O", "2r", 0, 0.5, 0.1197], ["O", "2s", 0.5, 0, 0.12], ["O", "2t", 0.5, 0.5, 0.3406]], "relaxed_in": "r²SCAN", "starting_structure": "a calculated one from the Open Quantum Materials Database"}, "ground_state": {"method": "r²SCAN", "program": "dft", "energy_above_hull_meV_per_atom": 9}, "notes_on_the_results": {"notes": ["Spin–orbit coupling's changes are from two runs, with it and without it. The run without it is a repeat from larger moments, since a first one ended in another state. The run without it has the ground state's energy to within 3 meV per atom, and no repeat with it ended clearly lower, though a few starts can't rule out a lower state.", "By their coarse meshes of k-points, the list's energies can be several meV off.", "Spins are opposed in all of the Yb–Yb pairs at 3.80 Å and in all at 3.86 Å. The spins form alternating (110) layers, 2.7 Å apart. The pairs of Cu spins that O bridges at over 140° are Cu–O–Cu at 3.80 Å (164°) and 3.86 Å (164°), all opposed.", "This is the lowest state found from 14 collinear starts. The list's distances and energies, per Yb, are from rougher runs with fewer k-points, on the structure relaxed from parallel spins. With the two compared states relaxed and with the full k-points, this state lies 55 meV per Yb below parallel spins. The list leaves out further states, from −39 up.", "With an open 4f shell on Yb, the crystal may really have a gap: in our tests r²SCAN left none in NaYbS₂, to which HSE06 gave 2.2 eV."]}}